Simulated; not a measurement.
{"material": "P2₁/m HfSe₃(001) on Fm-3m PoO₂(110)", "family": "junctions of semiconductors and insulators", "design": {"substrate": "PoO2", "film": "HfSe3", "fit": 1}, "method": "One abrupt interface between two stoichiometric slabs in vacuum, at 0 K, with the film strained to the substrate. Indices are on the axes of each space group's standard setting. Each crystal was relaxed beforehand in r²SCAN+rVV10 in VASP. The learned potential PET-MAD ranked its faces and endings, and with D3 chose the arrangement, and but for magnetic metals and some other magnets set the film's thinning and inner displacements and each slab's far face, which DFT holds as they are. r²SCAN+rVV10 in our DFT code (PAW, 480 eV, dipole correction) relaxed up to 6 Å on each side of the interface, and the same atoms of each slab alone, for up to three pairs of endings. The values are those of the pair with the highest work of separation less the cost of its two cuts, which is the potential's less what the bare slabs gain in DFT. Band edges are those of the unstrained bulk crystals in HSE06, plus any spin–orbit shift, lined up by the atoms' potentials in each slab's middle, and followed to the interface along any field there. The spin–orbit shifts of PoO₂ are HSE06's own, on that build. They're how far the whole zone's edges move, against the mean potential, when the coupling is turned on. The spin–orbit shifts of HfSe₃ are from r²SCAN in VASP.", "check_against_measurements": {"summary": "The valence offsets were compared with published measurements on 103 pairs, whatever face was measured, and the conduction offsets on 40, many of them derived from measured gaps. They were 0.91 and 0.93 eV off (root mean square). Half of the valence offsets were within 0.38 eV, but 19 missed by over 1 eV, and the worst by 3.9 eV. Sorted afterwards, those with a face that is said to be made neutral by a partly filled plane, or with a warning of a field, did no better than predicting no change, and those with a gap of over 6 eV were about 1.2 eV off. The work and the dipole are unchecked. About a fifth of the library was added after this comparison: most of its magnets, ordered alloys and semimetals, every crystal of over 24 atoms, and those with Pr, Nd or a noble gas.", "properties": {"valence offset": {"bar": "missed, with a mean error in a change of 0.92 eV, against a bar of 0.35 and 1.76 for predicting no change", "least_change_taken_as_resolved": "0.95 eV"}, "conduction offset": {"bar": "missed, with a mean error in a change of 0.70 eV, against a bar of 0.35 and 1.42 for predicting no change", "least_change_taken_as_resolved": "0.95 eV"}}}, "known_limit": "Our DFT code often warns that a k-mesh, which is shifted off Γ, lacks the crystal's symmetry. For 107 bulk crystals with that warning, the HSE06 gaps were within 0.1 eV of VASP's. Its effect on the slabs is untested.", "warnings": ["Nothing tests how far the two crystals would react in time, or whether this interface could be grown. Other faces, endings or oxygen contents can give very different values."], "caution": "Some of these results are doubtful; see the notes after them.", "substrate": {"formula": "PoO2", "space_group": "Fm-3m", "lattice_lengths_A": [5.439, 5.439, 5.439], "face": "(110)", "cells_in_the_ending": 1, "outer_planes_before_relaxing": "PoO₂, PoO₂ at 1.9 Å", "on_the_relaxed_bare_face": "each element's outermost atom lies at a depth of 0.0 Å for O and 0.2 Å for Po", "hse06_gap_eV": 1.88, "r2scan_rvv10_gap_without_spin_orbit_coupling_eV": 1.92, "spin_orbit_coupling_included": true, "bare_ionisation_energy_eV": 5.77, "bare_electron_affinity_eV": 3.89}, "film": {"formula": "HfSe3", "space_group": "P2_1/m", "lattice_lengths_A": [5.377, 3.723, 9.495], "face": "(001)", "cells_in_the_ending": 1, "outer_planes_before_relaxing": "Se₂, Hf at 1.6 Å, Se at 2.6 Å", "on_the_relaxed_bare_face": "each element's outermost atom lies at a depth of 0.0 Å for Se and 1.6 Å for Hf", "note": "The lattice lengths are the unstrained crystal's, and the bare levels the strained film's.", "hse06_gap_eV": 0.81, "r2scan_rvv10_gap_without_spin_orbit_coupling_eV": 0.45, "spin_orbit_coupling_included": true, "bare_ionisation_energy_eV": 5.73, "bare_electron_affinity_eV": 4.92}, "fit": "1 cell of HfSe₃(001) on 1 of PoO₂(110), with [010] along [1-10], in 20.9 Å² and 54 atoms; the film is strained by +3.3% and +1.2% in the plane and −1.1% along its normal", "values": {"valence_offset_eV": 0.0, "conduction_offset_eV": -1.07, "work_of_separation_J_per_m2": 0.35, "shortest_distance_across_A": 3.45, "interface_dipole_eV": -0.04, "alignment": "between types I and II, as the two valence edges are nearly level"}, "standard_errors": {}, "definitions": {"valence_offset_eV": "The film's valence edge less the substrate's.", "conduction_offset_eV": "The film's conduction edge less the substrate's.", "work_of_separation_J_per_m2": "The energy to part the interface into two relaxed slabs, with the film still strained.", "shortest_distance_across_A": "The shortest distance between an atom of the substrate and one of the film.", "interface_dipole_eV": "How far joining raises the film's levels against the substrate's, from where a common vacuum level puts them."}, "search": ["the learned potential PET-MAD, with D3's dispersion, relaxed 32 placings, and has a work of separation of 0.40 J/m² for this one", "PoO₂ ends, before relaxing and in one cell of its face, in PoO₂, PoO₂ at 1.9 Å", "HfSe₃ ends, before relaxing and in one cell of its face, in Se₂, Hf at 1.6 Å, Se at 2.6 Å"], "other_endings": [], "bonding": "shortest distance across 3.45 Å (Se–Po, the film's atom first); contacts within 1.17 times their covalent radii and 0.7 Å of both atoms' shortest: none", "structure": {"cell_A": [[3.846, 0.0, 0.0], [0.0, 5.439, 0.0], [0.0, 0.0, 60.48]], "symbols": "Po O O Po O O Po O O Po O O Po O O Po O O Po O O Po O O Po O O Po O O Se Se Hf Se Se Hf Se Se Se Se Hf Se Se Hf Se Se Se Se Hf Se Se Hf Se Se", "substrate_atoms": 30, "positions_from_the_learned_potential_A": [[1.78, 2.74, 7.8], [0.09, 4.15, 7.61], [0.02, 1.48, 7.71], [0.05, 0.02, 9.29], [1.92, 1.29, 9.4], [1.93, 3.96, 9.48], [2.15, 2.72, 11.66], [3.79, 4.07, 11.64], [3.78, 1.35, 11.61], [0.0, 5.44, 13.47], [1.92, 1.36, 13.47], [1.92, 4.08, 13.47], [1.92, 2.72, 15.39], [0.0, 4.08, 15.39], [0.0, 1.36, 15.39], [0.0, 0.0, 17.32], [1.92, 1.36, 17.32], [1.92, 4.08, 17.32], [1.92, 2.72, 19.24], [0.0, 4.08, 19.24], [0.0, 1.36, 19.24], [0.22, 5.44, 21.05], [1.86, 1.35, 21.09], [1.86, 4.07, 21.08], [1.86, 2.71, 23.41], [0.07, 4.15, 23.23], [0.06, 1.39, 23.28], [0.2, 5.42, 24.92], [1.92, 1.27, 25.02], [1.88, 4.02, 25.1], [1.68, 4.52, 52.86], [1.7, 2.17, 52.87], [3.61, 3.34, 51.28], [3.62, 0.62, 50.31], [1.69, 3.33, 49.35], [1.69, 0.61, 48.37], [3.61, 1.78, 46.79], [3.62, 4.89, 46.77], [1.68, 3.26, 43.55], [1.7, 0.92, 43.55], [3.62, 2.09, 41.96], [3.62, 4.81, 40.99], [1.69, 2.09, 40.03], [1.69, 4.81, 39.06], [3.61, 0.54, 37.47], [3.62, 3.64, 37.46], [1.68, 2.01, 34.23], [1.7, 5.12, 34.23], [3.62, 0.84, 32.64], [3.61, 3.56, 31.67], [1.69, 0.84, 30.71], [1.69, 3.55, 29.73], [3.6, 4.76, 28.2], [3.62, 2.42, 28.12]], "relaxed_positions_A": [[1.78, 2.74, 7.8], [0.09, 4.15, 7.61], [0.02, 1.48, 7.71], [0.05, 0.02, 9.29], [1.92, 1.29, 9.4], [1.93, 3.96, 9.48], [2.15, 2.72, 11.66], [3.79, 4.07, 11.64], [3.78, 1.35, 11.61], [0.0, 5.44, 13.47], [1.92, 1.36, 13.47], [1.92, 4.08, 13.47], [1.92, 2.72, 15.39], [0.0, 4.08, 15.39], [0.0, 1.36, 15.39], [0.0, 0.0, 17.32], [1.92, 1.36, 17.32], [1.92, 4.08, 17.32], [1.92, 2.72, 19.24], [0.0, 4.08, 19.24], [0.0, 1.36, 19.24], [0.2, 5.44, 21.05], [1.85, 1.38, 21.18], [1.86, 4.1, 21.06], [1.91, 2.69, 23.36], [0.05, 4.31, 23.17], [0.05, 1.54, 23.34], [0.23, 5.4, 24.9], [1.97, 1.16, 24.89], [1.82, 3.93, 25.12], [1.66, 4.37, 52.85], [1.67, 2.02, 52.86], [3.59, 3.2, 51.27], [3.59, 0.47, 50.3], [1.67, 3.19, 49.34], [1.67, 0.47, 48.36], [3.59, 1.64, 46.78], [3.59, 4.74, 46.76], [1.66, 3.12, 43.54], [1.68, 0.78, 43.54], [3.59, 1.94, 41.95], [3.59, 4.66, 40.98], [1.67, 1.94, 40.02], [1.67, 4.66, 39.05], [3.59, 0.39, 37.46], [3.59, 3.5, 37.45], [1.66, 1.87, 34.22], [1.68, 4.97, 34.22], [3.59, 0.7, 32.63], [3.59, 3.41, 31.66], [1.67, 0.7, 30.7], [1.66, 3.4, 29.72], [3.58, 4.64, 28.22], [3.59, 2.29, 28.06]], "largest_force_eV_per_A": 0.107}, "notes_on_the_results": {"warnings": ["PoO₂ relaxed to a volume 10% under that of the measured structure from which it started.", "The comparison with measurements had no search of the whole zone, and took every spin–orbit shift from r²SCAN, so it doesn't test how the edges of PoO₂ are found here."]}, "run_times": ["structure search with the learned potential PET-MAD and D3 (54 atoms): 222 s on 16 vCPUs (AMD EPYC).", "r²SCAN+rVV10 potentials and edges of a bulk crystal in our DFT code (3 atoms): 3 s on 16 vCPUs (AMD EPYC).", "HSE06 band edges of a bulk crystal in our DFT code (3 atoms): 12 s on 16 vCPUs (AMD EPYC).", "r²SCAN+rVV10 potentials and edges of a bulk crystal in our DFT code (8 atoms): 6 s on 16 vCPUs (AMD EPYC).", "HSE06 band edges of a bulk crystal in our DFT code (8 atoms): 15 s on 16 vCPUs (AMD EPYC).", "r²SCAN+rVV10 relaxation of a slab in our DFT code, 2 runs (30 to 54 atoms): 189 to 1,788 s each on 16 vCPUs (Intel Xeon).", "r²SCAN+rVV10 single point of a slab in our DFT code, 2 runs (30 to 54 atoms): 29 to 304 s each on 16 vCPUs (Intel Xeon).", "r²SCAN+rVV10 relaxation of a slab in our DFT code (24 atoms): 70 s on 16 vCPUs (Intel Xeon).", "r²SCAN+rVV10 single point of a slab in our DFT code (24 atoms): 36 s on 16 vCPUs (Intel Xeon).", "HSE06 band edges of PoO₂, at listed points and over the zone, in our DFT code (3 atoms): 7 s on 16 vCPUs (AMD EPYC).", "HSE06 band edges of PoO₂ over the zone, without and with spin–orbit coupling, each started from r²SCAN, in our DFT code (3 atoms): 23 s on 16 vCPUs (Intel Xeon).", "HSE06 band edges of HfSe₃, at listed points and over the zone, in our DFT code (8 atoms): 24 s on 16 vCPUs (AMD EPYC)."]}